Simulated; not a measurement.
{"formula": "Li8P2Se", "space_group": "Immm", "property": "Bader charges", "method": {"name": "r²SCAN, with Bader's analysis of the density", "program": "our DFT code", "known_error": "In our tests on over 100 crystals, our DFT code's and VASP's mean charges of an element differed by 0.01 e in the median, and by about 0.3 e at most, in perchlorates, where our DFT code's match a calculation with all the electrons."}, "notes": ["A Bader charge is not an oxidation state: in a salt it's usually smaller, and in an alloy it also counts how the atoms share the space.", "Our own script averages the atoms' charges, and gives any maximum of the density on a bond between two like atoms of a non-metal or metalloid to those atoms.", "The remaining notes are on the crystal's structure and ground state.", "The gap in r²SCAN is typically 20 to 30% too narrow, by our tests."], "structure": {"cell": {"a": 4.191, "b": 5.978, "c": 12.7}, "sites": [["Li", "4g", 0, 0.2864, 0], ["Li", "4i", 0, 0, 0.1815], ["Li", "8l", 0, 0.2313, 0.3421], ["P", "4j", 0.5, 0, 0.323], ["Se", "2b", 0, 0.5, 0.5]], "relaxed_in": "r²SCAN", "starting_structure": "a calculated one from the Alexandria database"}, "values": {"mean_charges_e": {"Li": 0.86, "P": -2.53, "Se": -1.83}, "mean_basin_volumes_Å3": {"Li": 3.6, "P": 43.6, "Se": 42.6}}, "ground_state": {"method": "r²SCAN", "program": "our DFT code", "energy_above_hull_meV_per_atom": 39, "magnetic_order": "none"}, "run_times": {"this_property": ["Our DFT code, r²SCAN single point with Bader charges (11 atoms, 243 k-points): 11 s on 4 vCPUs (Intel Xeon)."]}}